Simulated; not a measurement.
{"formula": "CsSr2OsO5", "space_group": "Immm", "property": "orbital make-up of the electronic states", "method": {"name": "r²SCAN, with Löwdin's projections of the states", "program": "our DFT code", "known_error": "In our tests on 61 crystals, our DFT code and VASP agreed within 0.05 eV on a centre and 1 point on a share nine times in ten, but another choice of orbitals often changes a share by 10 to 60% of itself, and typically moves a centre by 0.1 eV, or by 0.3 for an early metal's d and 0.7 for a metal's p."}, "notes": ["Our DFT code projects the states on free atoms' orbitals, made orthogonal by Löwdin's method, and our own script averages over energy, so counts and shares are approximate.", "A shell's centre is the mean energy of the middle 80% of its filled states, over all its element's atoms, and its marks are the means around their 10% and 90% points. Its count includes its share of the bonds, so a formally empty shell has one too.", "What a shell has below the lowest energy that is counted, as in the 2s bands of N, O and F, is left out, so its count can be short.", "Energies are from the valence-band top, and states are counted down to −12 eV, or −17 for Cs 5p. A shell may have gaps between its marks, so its centre is a mean and needn't be a level. Weight in a distant band can pull a mark far out, and the centre too.", "The shares of the highest filled and the lowest empty state are means over any states that are degenerate with them. Those within 0.3 eV can differ, since a flatter band nearby can outweigh that state.", "The rest of the states lies in shells that aren't named, such as most elements' outer s, or in no orbital, as between the atoms. Most metals' empty p shells aren't projected on, so their neighbours' counts and shares take in part of that weight.", "The empty d shell of Sr is projected on for the shares, and not for the counts.", "The empty d shell of Cs isn't projected on, so the other atoms' shares take in part of that weight.", "The d shell of Sr is wide enough to take in part of the neighbours' states, so its weight in the filled states can be too high.", "These states are calculated without spin–orbit coupling, which would split Cs 5p and Os 5d.", "The remaining notes are on the crystal's structure and ground state.", "With spin–orbit coupling a gap in r²SCAN is usually too narrow, so it needn't be nearer the real one than the gap without.", "The magnetic orders were compared without spin–orbit coupling, which is strong on Os, and can change which is lowest.", "r²SCAN can choose the wrong magnetic order, or give one to a crystal that really has none."], "caution": "The crystal's structure or ground state is in some doubt; see the notes after the results.", "values": {"filled_shells": {"Cs 5p": {"electrons_per_atom": 5.9, "centre_eV": -8.1, "lower_mark_eV": -8.4, "upper_mark_eV": -6.5}, "Os 5d": {"electrons_per_atom": 5.3, "centre_eV": -4.16, "lower_mark_eV": -6.8, "upper_mark_eV": -0.2}, "O 2p": {"electrons_per_atom": 5.1, "centre_eV": -3.04, "lower_mark_eV": -5.8, "upper_mark_eV": -1.2}}, "shares_within_0.3_eV_of_the_valence_band_top_percent": {"O 2p": 48, "Os 5d": 44, "Sr 4d": 4, "the rest": 4}, "shares_within_0.3_eV_of_the_conduction_band_bottom_percent": {"Os 5d": 61, "O 2p": 30, "Sr 4d": 5, "the rest": 4}, "shares_of_the_highest_filled_state_percent": {"O 2p": 49, "Os 5d": 44, "Sr 4d": 4, "the rest": 3}, "shares_of_the_lowest_empty_state_percent": {"Os 5d": 64, "O 2p": 25, "Sr 4d": 7, "the rest": 4}}, "structure": {"cell": {"a": 3.939, "b": 6.403, "c": 11.328}, "sites": [["Cs", "2a", 0, 0, 0], ["Sr", "4j", 0.5, 0, 0.276], ["Os", "2c", 0.5, 0.5, 0], ["O", "2d", 0.5, 0, 0.5], ["O", "8l", 0, 0.2068, 0.3691]], "relaxed_in": "r²SCAN", "starting_structure": "a calculated one from the Alexandria database"}, "ground_state": {"method": "r²SCAN", "program": "our DFT code", "energy_above_hull_meV_per_atom": 0, "magnetic_order": "antiferromagnetic"}, "notes_on_the_results": {"notes": ["The highest energy at which Cs 5p holds most of the states is −7.42 eV, with no empty range between that and the next filled states.", "The remaining notes are on the crystal's structure and ground state.", "Without a U, the gap in r²SCAN of a compound with moments on an open d shell can be several times too narrow."]}, "run_times": {"this_property": ["Our DFT code, r²SCAN single point with density of states, 2 runs (18 atoms, 100 k-points, 900-point k-mesh for the density of states, spin-polarised): 59 to 84 s each on 16 vCPUs (Intel Xeon).", "Of these, the runs added for the analysis of the shells (methods run: r²SCAN) used 16 vCPU-minutes.", "Of these, the runs added for the analysis of the band edges (methods run: r²SCAN) used 22 vCPU-minutes.", "A calculation may also rest on runs that weren't added for it."]}}